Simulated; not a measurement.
{"formula": "EuTiO3", "space_group": "Pm-3m", "property": "the elastic constants, and the bulk, shear and Young's moduli", "method": {"name": "small strains, starting from the crystal as relaxed in PBEsol", "program": "our DFT code", "run_in": "PBEsol", "as_run": ["Our DFT code strained the relaxed crystal, in PBEsol."], "in_general": "The cell is strained slightly along each independent direction, its atoms are relaxed, and the elastic constants are read from the stresses, in the ground state's own method and magnetic order. The moduli are Hill's means for a dense polycrystal at 0 K. They say how a perfect crystal gives at first, and nothing of when it yields or breaks. Our DFT code, VASP or ABINIT gives the forces and stresses, and our own scripts fit the constants to them. Outside our DFT code they also relax the atoms, and they correct VASP's stress for its cutoff.", "caveats": ["The ground state's runs didn't search the filling of the open d or f shell, so a state of lower energy, perhaps with a gap, may have been missed."]}, "notes": ["Our DFT code strained the relaxed crystal, in PBEsol."], "structure": {"cell": {"a": 3.877}, "sites": [["Eu", "1a", 0, 0, 0], ["Ti", "1b", 0.5, 0.5, 0.5], ["O", "3c", 0, 0.5, 0.5]], "relaxed_in": "PBEsol", "starting_structure": "a measured one from the Crystallography Open Database"}, "values": {"bulk_modulus_in_GPa": 194, "shear_modulus_in_GPa": 107, "Young's_modulus_in_GPa": 272}, "notes_on_the_results": {"notes": ["Elastic constants in GPa (atoms relaxed under strains of about 2%): C₁₁ = 367, C₁₂ = 107, C₄₄ = 94.5.", "A polycrystal, by Hill's mean: bulk modulus 194 GPa, shear modulus 107 GPa, Young's modulus 272 GPa, Poisson's ratio 0.27."]}, "run_times": {"this_calculation": ["Our DFT code, PBEsol relaxation in a fixed cell for the elastic constants, 3 runs (10 atoms, 13×13×13 k-mesh, spin-polarised, 1 step): 5 to 61 s each on 16 vCPUs, summing to 91 s."]}}